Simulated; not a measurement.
{"formula": "C7H5BF2O3", "space_group": "P2_1/c", "property": "Bader charges", "method": {"name": "r²SCAN+rVV10, with Bader's analysis of the density", "program": "our DFT code", "known_error": "In our tests on over 100 crystals, our DFT code's and VASP's mean charges of an element differed by 0.01 e in the median, and by about 0.3 e at most, in perchlorates, where our DFT code's match a calculation with all the electrons."}, "notes": ["Sites are numbered by element in the order of the structure's list, and are given only where an element's atoms differ by 0.05 e or more.", "A Bader charge is not an oxidation state: in a salt it's usually smaller, and in an alloy it also counts how the atoms share the space.", "Our own script averages the atoms' charges, and gives any maximum of the density on a bond between two like atoms of a non-metal or metalloid to those atoms.", "The remaining notes are on the crystal's structure and ground state.", "In a crystal of molecules, the gap in r²SCAN+rVV10 was typically 35 to 45% narrower than by G₀W₀ in our tests."], "structure": {"cell": {"a": 7.541, "b": 9.761, "c": 9.545, "beta": 92.34}, "sites": [["C", "4e", 0.1482, 0.1432, 0.3707], ["C", "4e", 0.1513, 0.002, 0.3739], ["C", "4e", 0.2364, 0.2197, 0.4768], ["C", "4e", 0.2368, 0.1308, 0.9737], ["C", "4e", 0.2406, 0.5705, 0.9831], ["C", "4e", 0.3272, 0.1487, 0.5842], ["C", "4e", 0.3287, 0.0067, 0.5862], ["H", "4e", 0.0768, 0.1982, 0.2874], ["H", "4e", 0.0816, 0.5554, 0.7916], ["H", "4e", 0.1869, 0.6044, 0.3699], ["H", "4e", 0.2687, 0.7346, 0.6905], ["H", "4e", 0.3062, 0.0765, 0.0611], ["B", "4e", 0.2352, 0.7322, 0.9851], ["O", "4e", 0.1631, 0.066, 0.8781], ["O", "4e", 0.1944, 0.7053, 0.36], ["O", "4e", 0.266, 0.6884, 0.5998], ["F", "4e", 0.4184, 0.216, 0.6854], ["F", "4e", 0.4242, 0.5539, 0.1903]], "relaxed_in": "r²SCAN+rVV10", "starting_structure": "a measured one from the Crystallography Open Database"}, "values": {"mean_charges_e": {"C": 0.22, "H": 0.32, "B": 2.31, "O": -1.36, "F": -0.68}, "charges_of_unlike_sites_e": {"C1": -0.02, "C2": -0.01, "C3": 0.01, "C4": 0.99, "C5": -0.56, "C6": 0.56, "C7": 0.54, "H1": 0.1, "H2": 0.11, "H3": 0.65, "H4": 0.65, "H5": 0.11, "O1": -1.18, "O2": -1.45, "O3": -1.45}, "mean_basin_volumes_Å3": {"C": 9.7, "H": 4.2, "B": 2.0, "O": 17.7, "F": 14.4}}, "ground_state": {"method": "r²SCAN+rVV10", "program": "our DFT code", "energy_above_hull_meV_per_atom": 339, "magnetic_order": "none"}, "notes_on_the_results": {"notes": ["The remaining notes are on the crystal's structure and ground state.", "Its volume ends 8% smaller than in the measured structure from which it began. The calculation leaves out thermal and zero-point expansion."]}, "run_times": {"this_property": ["Our DFT code, r²SCAN+rVV10 single point with Bader charges (72 atoms, 60 k-points): 53 s on 16 vCPUs (Intel Xeon)."]}}